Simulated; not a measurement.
{"material": "LaS on Si(110)", "family": "metallic compounds on silicon and germanium", "design": {"semiconductor": "Si", "face": "(110)", "contact": "LaS"}, "name": "LaS on Si(110)", "semiconductor": "Si", "semiconductor_face": "(110)", "contact": "LaS", "contact_structure": "relaxed from COD 1539531", "contact_space_group": "Fm-3m", "spin": "none, so any magnetic order is left out", "terminating_element": null, "segregated_element": null, "method": "Periodic cells of alternating semiconductor and contact, each with two interfaces and its own orientation of the contact, which takes the strain. The learned potential PET-MAD chose each cell's endings and arrangement. Our DFT code then relaxed all but the semiconductor's middle in r²SCAN (PAW, 480 eV). A barrier joins r²SCAN's Fermi level to the bulk's HSE06 band edges through the electrostatic potential in that middle, with spin–orbit coupling in the valence edge. It and the interface energy are means of the cell's two interfaces. The interface energy is against the bulk semiconductor and the strained contact, whose strain energy is the learned potential's, at the chemical potentials given, which are in the middle of any range that is left free, and against the pure element for any added atoms. That with no reservoir has each cell at the potentials that favour it least, of those that the two crystals allow. A relaxation has settled once its forces are under 0.12 eV/Å and the next step promises under 0.03 eV, or once they are under 0.35 eV/Å and two steps have gained under 0.03 eV.", "check_against_measurements": {"summary": "This method failed its comparison with measurements on such contacts. Against published barriers of 12 compound contacts on Si and Ge, half of them sputtered nitrides and most with one reading, it was 0.30 eV off (root mean square). The difference between two contacts was 0.36 eV off, which is worse than the 0.26 eV of predicting none, and had the right sign in only 7 of 18 pairs that differ by 0.2 eV or more. Three of the nitrides, including the worst miss, had an amorphous layer at the interface, which the calculation lacks, but it fails without them too. SiGe and interface energies are unchecked. So these values are this method's, and aren't known to be a real contact's.", "properties": {}}, "notes": ["with one cell, the barrier is that of the arrangement found, and another search could give a different one", "every interface is clean and at 0 K; the search lets the outer 3 to 4 Å of each crystal mix, which for a reactive metal can take up most or all of the contact, as that may be only 11 Å thick", "the search is short and can miss the lowest arrangement, and the barriers have no image lowering or band bending", "the k-mesh is shifted to leave out the zone's centre, so states at a band's very edge aren't sampled; a negative barrier means that the Fermi level lies in the band, and its size is rough", "VASP supplied the band edges' small steps from the k-mesh to the true extrema, and the spin–orbit shift"], "electron_barrier_eV": 0.84, "hole_barrier_eV": 0.28, "hse06_band_gap_eV": 1.12, "interface_energy_J_per_m2": 1.05, "interface_energy_with_no_reservoir_J_per_m2": 1.05, "values_are": "means over the cells", "cells_without_a_result": 0, "barrier_standard_error_eV": 0.14, "barrier_standard_error_is": "from the 0.14 eV by which such a contact's cells usually scatter", "chemical_potentials_against_the_elements_eV": {"Si": 0.0, "La": -2.44, "S": -2.44}, "cells": [{"contact_face": "(100)", "contact_strains_percent": [3.3, -2.6], "area_angstrom2": 104.6, "formula": "La30S30Si130", "electron_barrier_eV": 0.84, "hole_barrier_eV": 0.28, "interface_energy_J_per_m2": 1.05, "k_mesh": [4, 2, 1], "largest_force_eV_per_angstrom": 0.105, "relaxation_settled": true, "thickest_mixed_layer_angstrom": 0.0, "contact_atoms": 60, "contact_atoms_over_3.6_angstrom_from_the_semiconductors": 44, "structure_from_the_learned_potential": {"lattice_angstrom": [[-7.693, 5.44, 0.0], [-3.846, -10.879, 0.0], [-1.954, 1.805, 41.205]], "species": ["S", "S", "La", "La", "La", "La", "La", "La", "S", "S", "S", "S", "S", "S", "S", "S", "S", "S", "La", "La", "La", "La", "La", "La", "Si", "Si", "Si", "Si", "Si", "Si", "Si", "Si", "Si", "Si", "Si", "Si", "Si", "Si", "Si", "Si", "Si", "Si", "Si", "Si", "Si", "Si", "Si", "Si", "Si", "Si", "Si", "Si", "Si", "Si", "Si", "Si", "Si", "Si", "Si", "Si", "Si", "Si", "Si", "Si", "Si", "Si", "Si", "Si", "Si", "Si", "Si", "Si", "Si", "Si", "Si", "Si", "Si", "Si", "Si", "Si", "Si", "Si", "Si", "Si", "Si", "Si", "Si", "Si", "Si", "Si", "Si", "Si", "Si", "Si", "Si", "Si", "Si", "Si", "Si", "Si", "Si", "Si", "Si", "Si", "Si", "Si", "Si", "Si", "Si", "Si", "Si", "Si", "Si", "Si", "Si", "Si", "Si", "Si", "Si", "Si", "Si", "Si", "Si", "Si", "Si", "Si", "Si", "Si", "Si", "Si", "Si", "Si", "Si", "Si", "Si", "Si", "Si", "Si", "Si", "Si", "Si", "Si", "Si", "Si", "Si", "Si", "Si", "Si", "Si", "Si", "Si", "Si", "Si", "Si", "La", "La", "La", "La", "La", "La", "S", "S", "S", "S", "S", "S", "S", "S", "S", "S", "La", "La", "La", "La", "La", "La", "S", "S", "La", "La", "La", "La", "La", "La", "S", "S", "S", "S", "S", "S"], "cartesian_positions_angstrom": [[-5.737, -4.77, -17.595], [-3.851, 0.687, -17.591], [-4.791, -2.043, -17.691], [-6.715, -7.482, -17.683], [-8.627, -3.885, -17.674], [-0.958, -0.203, -17.679], [-2.868, -5.666, -17.673], [-6.717, 1.577, -17.667], [-1.908, -2.933, -17.586], [-7.681, -1.151, -17.58], [-9.619, -6.586, -17.566], [-3.816, -8.378, -17.572], [-6.72, -7.481, -14.872], [-4.796, -2.046, -14.864], [-8.528, -3.993, -14.825], [-1.069, -0.091, -14.833], [-2.814, -5.608, -14.82], [-6.781, 1.526, -14.818], [-1.906, -2.804, -14.368], [-7.692, -1.278, -14.367], [-3.828, -8.364, -14.127], [-9.619, -6.6, -14.134], [-3.89, 0.807, -13.958], [-5.711, -4.888, -13.952], [-7.618, 3.946, -11.646], [-9.659, -2.558, -11.64], [-5.839, -8.278, -11.635], [-7.596, -6.666, -11.633], [-3.789, -1.358, -11.623], [-5.81, -2.704, -11.626], [-5.572, 2.669, -11.581], [-4.017, -6.733, -11.577], [-1.9, -2.841, -11.458], [-7.688, -1.205, -11.463], [-7.668, 5.409, -9.755], [-9.624, -4.029, -9.755], [-1.908, 1.333, -9.659], [-7.691, -5.393, -9.66], [-5.804, -3.991, -9.647], [-3.798, -0.068, -9.646], [-5.682, 1.358, -9.63], [-3.92, -5.417, -9.629], [-1.944, -4.12, -9.545], [-7.657, 0.06, -9.541], [-9.62, -2.721, -7.758], [-7.676, 4.1, -7.758], [-5.772, -8.174, -7.728], [-7.68, -6.766, -7.728], [-5.745, 2.737, -7.716], [-3.859, -6.799, -7.717], [-5.764, -2.707, -7.679], [-3.836, -1.357, -7.682], [-1.916, -2.713, -7.668], [-7.685, -1.353, -7.668], [-5.766, -4.081, -5.769], [-5.763, 1.375, -5.782], [-1.918, -4.08, -5.757], [-5.766, -9.512, -5.782], [-9.615, -4.067, -5.8], [-3.843, 0.007, -5.766], [-7.691, -5.439, -5.777], [0.004, -0.004, -5.795], [-3.845, -5.447, -5.777], [-7.688, 0.006, -5.754], [-3.846, -1.36, -3.846], [-7.693, -6.8, -3.846], [-7.693, 4.08, -3.846], [-3.846, -6.8, -3.846], [-7.693, -1.36, -3.846], [-5.77, -8.159, -3.846], [-5.77, -2.72, -3.846], [-9.616, -2.72, -3.846], [-1.923, -2.72, -3.846], [-5.77, 2.72, -3.846], [-5.77, -9.519, -1.923], [-5.77, -4.08, -1.923], [-9.616, -4.08, -1.923], [-1.923, -4.08, -1.923], [-5.77, 1.36, -1.923], [-3.846, -5.44, -1.923], [-3.846, 0.0, -1.923], [-7.693, 0.0, -1.923], [0.0, 0.0, -1.923], [-7.693, -5.44, -1.923], [-3.846, -6.8, 0.0], [-3.846, -1.36, 0.0], [-7.693, -1.36, 0.0], [-7.693, 4.08, 0.0], [-7.693, -6.8, 0.0], [-1.923, -2.72, 0.0], [-5.77, -8.159, 0.0], [-5.77, 2.72, 0.0], [-9.616, -2.72, 0.0], [-5.77, -2.72, 0.0], [-1.923, -4.08, 1.923], [-5.77, -9.519, 1.923], [-5.77, 1.36, 1.923], [-9.616, -4.08, 1.923], [-5.77, -4.08, 1.923], [0.0, 0.0, 1.923], [-3.846, -5.44, 1.923], [-7.693, -5.44, 1.923], [-7.693, 0.0, 1.923], [-3.846, 0.0, 1.923], [-7.693, 4.08, 3.846], [-3.846, -6.8, 3.846], [-7.693, -6.8, 3.846], [-7.693, -1.36, 3.846], [-3.846, -1.36, 3.846], [-9.616, -2.72, 3.846], [-1.923, -2.72, 3.846], [-5.77, -2.72, 3.846], [-5.77, 2.72, 3.846], [-5.77, -8.159, 3.846], [-9.619, -4.08, 5.779], [-1.926, -4.087, 5.766], [-5.775, -4.075, 5.797], [-5.772, 1.353, 5.755], [-5.771, -9.511, 5.778], [-7.699, -0.014, 5.781], [-0.005, 0.001, 5.768], [-3.85, -0.0, 5.757], [-7.695, -5.451, 5.799], [-3.851, -5.445, 5.78], [-3.854, -1.366, 7.669], [-5.776, 2.715, 7.668], [-7.698, 4.069, 7.679], [-1.932, -2.72, 7.679], [-7.72, -1.373, 7.717], [-5.758, -8.156, 7.715], [-3.847, -6.78, 7.727], [-9.631, -2.749, 7.726], [-7.689, -6.794, 7.759], [-5.788, -2.736, 7.758], [-3.83, 0.046, 9.542], [-5.811, 1.303, 9.544], [-7.788, 0.006, 9.63], [-5.698, -9.539, 9.627], [-7.662, 5.353, 9.645], [-1.978, -4.007, 9.646], [-3.865, -5.41, 9.659], [-9.621, -4.124, 9.657], [-5.798, -4.046, 9.754], [-7.689, -5.489, 9.759], [-3.871, -1.225, 11.46], [-5.775, 2.572, 11.462], [-5.597, -8.232, 11.577], [-7.886, -1.313, 11.578], [-1.987, -2.719, 11.625], [-7.66, 4.061, 11.624], [-3.776, -6.686, 11.63], [-9.709, -2.857, 11.632], [-5.837, -2.581, 11.643], [-7.646, -6.962, 11.644], [-1.886, -4.894, 13.954], [-3.91, -10.084, 13.957], [-5.796, -6.608, 14.126], [-7.698, -2.927, 14.132], [-3.866, -1.29, 14.369], [-5.772, 2.625, 14.372], [-2.958, 1.516, 14.818], [-6.682, -0.176, 14.814], [-8.782, -5.537, 14.824], [-4.702, -4.005, 14.828], [-0.974, -2.051, 14.862], [-2.899, -7.489, 14.868], [-7.694, -2.943, 17.568], [-5.804, -6.591, 17.575], [-3.865, -1.157, 17.587], [-5.785, 2.501, 17.585], [-8.683, -5.647, 17.675], [-4.812, -3.891, 17.679], [-6.746, -0.232, 17.667], [-2.901, 1.572, 17.674], [-2.903, -7.489, 17.681], [-0.978, -2.05, 17.69], [-3.882, -10.199, 17.597], [-1.922, -4.777, 17.596], [-3.865, -10.209, 20.61], [-5.782, 2.488, 20.593], [-3.86, -1.144, 20.6], [-1.939, -4.776, 20.609], [-7.702, -2.958, 20.591], [-5.784, -6.584, 20.601], [-6.746, -0.232, 20.591], [-4.821, -3.863, 20.607], [-2.9, -7.492, 20.611], [-8.674, -5.671, 20.598], [-2.906, 1.58, 20.602], [-0.981, -2.051, 20.617]]}, "structure_relaxed_in_r2scan": {"lattice_angstrom": [[-7.693, 5.44, 0.0], [-3.846, -10.879, 0.0], [-1.948, 1.807, 41.204]], "species": ["S", "S", "La", "La", "La", "La", "La", "La", "S", "S", "S", "S", "S", "S", "S", "S", "S", "S", "La", "La", "La", "La", "La", "La", "Si", "Si", "Si", "Si", "Si", "Si", "Si", "Si", "Si", "Si", "Si", "Si", "Si", "Si", "Si", "Si", "Si", "Si", "Si", "Si", "Si", "Si", "Si", "Si", "Si", "Si", "Si", "Si", "Si", "Si", "Si", "Si", "Si", "Si", "Si", "Si", "Si", "Si", "Si", "Si", "Si", "Si", "Si", "Si", "Si", "Si", "Si", "Si", "Si", "Si", "Si", "Si", "Si", "Si", "Si", "Si", "Si", "Si", "Si", "Si", "Si", "Si", "Si", "Si", "Si", "Si", "Si", "Si", "Si", "Si", "Si", "Si", "Si", "Si", "Si", "Si", "Si", "Si", "Si", "Si", "Si", "Si", "Si", "Si", "Si", "Si", "Si", "Si", "Si", "Si", "Si", "Si", "Si", "Si", "Si", "Si", "Si", "Si", "Si", "Si", "Si", "Si", "Si", "Si", "Si", "Si", "Si", "Si", "Si", "Si", "Si", "Si", "Si", "Si", "Si", "Si", "Si", "Si", "Si", "Si", "Si", "Si", "Si", "Si", "Si", "Si", "Si", "Si", "Si", "Si", "La", "La", "La", "La", "La", "La", "S", "S", "S", "S", "S", "S", "S", "S", "S", "S", "La", "La", "La", "La", "La", "La", "S", "S", "La", "La", "La", "La", "La", "La", "S", "S", "S", "S", "S", "S"], "cartesian_positions_angstrom": [[-5.741, -4.768, -17.612], [-3.852, 0.685, -17.605], [-4.795, -2.042, -17.667], [-6.719, -7.48, -17.657], [-8.63, -3.879, -17.655], [-0.964, -0.202, -17.659], [-2.877, -5.659, -17.651], [-6.717, 1.576, -17.642], [-1.91, -2.936, -17.57], [-7.682, -1.147, -17.56], [-9.621, -6.583, -17.532], [-3.819, -8.378, -17.547], [-6.721, -7.478, -14.853], [-4.797, -2.042, -14.852], [-8.55, -3.986, -14.829], [-1.051, -0.095, -14.835], [-2.794, -5.618, -14.807], [-6.807, 1.536, -14.802], [-1.929, -2.787, -14.311], [-7.671, -1.296, -14.311], [-3.838, -8.356, -14.103], [-9.608, -6.603, -14.111], [-3.908, 0.813, -13.836], [-5.691, -4.889, -13.828], [-7.598, 3.925, -11.626], [-9.69, -2.546, -11.625], [-5.84, -8.282, -11.62], [-7.606, -6.666, -11.62], [-3.774, -1.388, -11.637], [-5.831, -2.675, -11.637], [-5.565, 2.649, -11.588], [-4.032, -6.718, -11.586], [-1.88, -2.825, -11.408], [-7.72, -1.229, -11.413], [-7.668, 5.406, -9.746], [-9.628, -4.032, -9.748], [-1.91, 1.313, -9.658], [-7.694, -5.381, -9.658], [-5.806, -3.987, -9.653], [-3.8, -0.08, -9.65], [-5.676, 1.348, -9.63], [-3.929, -5.415, -9.629], [-1.945, -4.136, -9.521], [-7.66, 0.069, -9.519], [-9.628, -2.718, -7.755], [-7.673, 4.086, -7.756], [-5.778, -8.182, -7.73], [-7.676, -6.769, -7.731], [-5.742, 2.736, -7.718], [-3.865, -6.807, -7.718], [-5.769, -2.711, -7.679], [-3.84, -1.362, -7.68], [-1.923, -2.708, -7.66], [-7.685, -1.363, -7.662], [-5.766, -4.084, -5.769], [-5.761, 1.372, -5.784], [-1.92, -4.085, -5.756], [-5.764, -9.514, -5.782], [-9.615, -4.071, -5.8], [-3.845, 0.007, -5.768], [-7.694, -5.441, -5.781], [0.003, -0.005, -5.799], [-3.85, -5.449, -5.782], [-7.691, 0.009, -5.754], [-3.846, -1.36, -3.846], [-7.693, -6.8, -3.846], [-7.693, 4.08, -3.846], [-3.846, -6.8, -3.846], [-7.693, -1.36, -3.846], [-5.77, -8.159, -3.846], [-5.77, -2.72, -3.846], [-9.616, -2.72, -3.846], [-1.923, -2.72, -3.846], [-5.77, 2.72, -3.846], [-5.77, -9.519, -1.923], [-5.77, -4.08, -1.923], [-9.616, -4.08, -1.923], [-1.923, -4.08, -1.923], [-5.77, 1.36, -1.923], [-3.846, -5.44, -1.923], [-3.846, 0.0, -1.923], [-7.693, 0.0, -1.923], [0.0, 0.0, -1.923], [-7.693, -5.44, -1.923], [-3.846, -6.8, 0.0], [-3.846, -1.36, 0.0], [-7.693, -1.36, 0.0], [-7.693, 4.08, 0.0], [-7.693, -6.8, 0.0], [-1.923, -2.72, 0.0], [-5.77, -8.159, 0.0], [-5.77, 2.72, 0.0], [-9.616, -2.72, 0.0], [-5.77, -2.72, 0.0], [-1.923, -4.08, 1.923], [-5.77, -9.519, 1.923], [-5.77, 1.36, 1.923], [-9.616, -4.08, 1.923], [-5.77, -4.08, 1.923], [0.0, 0.0, 1.923], [-3.846, -5.44, 1.923], [-7.693, -5.44, 1.923], [-7.693, 0.0, 1.923], [-3.846, 0.0, 1.923], [-7.693, 4.08, 3.846], [-3.846, -6.8, 3.846], [-7.693, -6.8, 3.846], [-7.693, -1.36, 3.846], [-3.846, -1.36, 3.846], [-9.616, -2.72, 3.846], [-1.923, -2.72, 3.846], [-5.77, -2.72, 3.846], [-5.77, 2.72, 3.846], [-5.77, -8.159, 3.846], [-9.616, -4.077, 5.782], [-1.924, -4.086, 5.769], [-5.774, -4.074, 5.8], [-5.772, 1.353, 5.755], [-5.767, -9.509, 5.783], [-7.702, -0.012, 5.783], [-0.005, 0.005, 5.769], [-3.85, 0.005, 5.756], [-7.696, -5.447, 5.8], [-3.852, -5.444, 5.782], [-3.847, -1.369, 7.663], [-5.778, 2.726, 7.662], [-7.695, 4.073, 7.68], [-1.93, -2.716, 7.681], [-7.722, -1.373, 7.72], [-5.752, -8.149, 7.719], [-3.84, -6.774, 7.73], [-9.634, -2.748, 7.731], [-7.682, -6.798, 7.756], [-5.791, -2.723, 7.756], [-3.826, 0.061, 9.522], [-5.805, 1.296, 9.521], [-7.79, 0.016, 9.632], [-5.688, -9.54, 9.63], [-7.658, 5.351, 9.654], [-1.973, -3.995, 9.653], [-3.861, -5.39, 9.66], [-9.616, -4.135, 9.659], [-5.796, -4.042, 9.748], [-7.682, -5.484, 9.75], [-3.892, -1.244, 11.411], [-5.744, 2.598, 11.413], [-5.582, -8.242, 11.59], [-7.895, -1.29, 11.587], [-2.0, -2.685, 11.64], [-7.635, 4.039, 11.638], [-3.776, -6.676, 11.62], [-9.703, -2.852, 11.622], [-5.862, -2.56, 11.629], [-7.617, -6.97, 11.627], [-1.864, -4.898, 13.829], [-3.926, -10.075, 13.836], [-5.78, -6.611, 14.108], [-7.704, -2.923, 14.11], [-3.842, -1.303, 14.312], [-5.792, 2.646, 14.315], [-2.978, 1.53, 14.809], [-6.658, -0.184, 14.803], [-8.763, -5.541, 14.831], [-4.721, -3.994, 14.835], [-0.972, -2.047, 14.853], [-2.898, -7.487, 14.854], [-7.69, -2.945, 17.534], [-5.798, -6.59, 17.549], [-3.861, -1.153, 17.571], [-5.782, 2.498, 17.562], [-8.681, -5.648, 17.658], [-4.807, -3.886, 17.66], [-6.748, -0.224, 17.643], [-2.895, 1.571, 17.653], [-2.899, -7.487, 17.659], [-0.977, -2.045, 17.669], [-3.876, -10.199, 17.612], [-1.92, -4.773, 17.608], [-3.864, -10.203, 20.622], [-5.786, 2.491, 20.592], [-3.86, -1.141, 20.603], [-1.934, -4.773, 20.615], [-7.703, -2.957, 20.584], [-5.784, -6.58, 20.603], [-6.744, -0.234, 20.585], [-4.817, -3.865, 20.605], [-2.895, -7.491, 20.608], [-8.672, -5.67, 20.597], [-2.903, 1.582, 20.6], [-0.976, -2.048, 20.62]]}}], "run_times": ["structure search with the learned potential PET-MAD, 3 runs (140 to 190 atoms): 526 to 948 s each on 16 vCPUs (AMD EPYC).", "r²SCAN relaxation in our DFT code (190 atoms): 197 s on 16 vCPUs (AMD EPYC).", "r²SCAN single point in our DFT code (190 atoms): 1,066 s on 16 vCPUs (AMD EPYC)."]}